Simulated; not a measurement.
{"step": "SiH3N(CH3)2* → N(CH3)2* + SiH3*", "face": "C54-TiSi₂(111)", "about": "Part of a network of reactions for the thermal atomic layer deposition of TiSi2 on itself. The slab was cut from the crystal at rev-vdW-DF2's lattice (a = 4.805, b = 8.267, c = 8.541 Å), and is 6.9 Å thick, with its lowest 42% of atoms held and Si outermost. In rev-vdW-DF2 it had the lowest surface energy of 26 endings of 9 low-index faces that aren't polar, each in its smallest cell, at chemical potentials midway between those of the film's equilibria with its two neighbouring solids. In rev-vdW-DF2's tests of this slab with Cl, CO and an adatom, a finer k-mesh than the energies' moved an energy of adsorption by up to 0.01 eV (1.1%), a wider cell (where the site was the same) by 0.006 eV (0.5%), and more held layers by 0.04 eV (3.5%), where the percentages are of those energies' mean size. The film is taken to be this form of the crystal, though it may grow in another, or be amorphous.", "method": "Plane-wave PAW DFT in our DFT code. rev-vdW-DF2 made the structures and vibrations, from starts that learned potentials proposed, and r²SCAN+rVV10, optB88-vdW and RPBE are single points on those structures. optB88-vdW is close kin to rev-vdW-DF2, so their agreement shows little, and RPBE has no dispersion, so it binds large fragments too weakly. A star marks what is adsorbed. Each fragment is alone in its cell on a clean face, where a film that grows is crowded and rough. Energies are electronic, with no zero-point energy unless they say so. The slab is Ti24Si48, with its lowest 30 atoms held, in a cell of 1.36 nm² by 25 Å, with a dipole correction. Its k-mesh is 2×2 shifted for structures and 3×3 for energies, which are extrapolated from a Gaussian smearing of 0.2 eV. Each energy had a search for lower electronic states. rev-vdW-DF2's also tested for a magnet, and the other methods have spin only where it found one. Wavenumbers are with the slab held still, so by the reduced mass the stretch of a bond to one of its atoms is too low, by up to about half where that atom is much the lighter. Reactants and products are each at their lowest found, and apart, from runs that aren't among those timed here. For a metal complex that any cycle doses, a whole silane, H2, O2, O3 and N2O, that is only among the forms in which it lands from the gas. Free molecules and solids were relaxed in rev-vdW-DF2 too, in cells and meshes of their own, and each method has one cutoff for them and the slab. Atoms count as bonded within 1.22 times the sum of their covalent radii plus 0.1 Å, and hollows of different stacking aren't told apart.", "search": "The learned potential PET-MAD began 18 scans and 40 guesses with the bonds half made, and refined the lowest, which it also tried at 24 other places. Another learned potential climbed from 32 copies of the lowest tops. DFT tried 1 of the lowest paths, and a lower one may exist. Moves between sites and conformers are taken to be faster than the step. One calculator jumped between all these structures, which is the likely cause of any warning on its trajectory's energy.", "known_errors": ["Against 15 barriers of small molecules on Ru, Rh, Ir and NiAl, derived from measurements (three are those of functionals that match molecular beams, one of them RPBE), the mean absolute error was 0.41 eV (46% of the mean size) in rev-vdW-DF2, 0.50 (55%) in r²SCAN+rVV10, 0.35 (39%) in optB88-vdW and 0.16 (18%) in RPBE. On average rev-vdW-DF2 put the 7 from the gas 0.56 eV (77%) too low, the 5 splittings on the surface 0.29 eV (31%) too low and the 3 recombinations 0.28 eV (22%) too high. In rev-vdW-DF2, 29 differences between them of over 0.2 eV (0.87 on average) were 58% off, and 86% had the right sign. So rev-vdW-DF2 missed our pass mark (0.2 eV and 25%, with differences under 50% off and 85% right in sign). RPBE met it. Trends between faces are barely tested. No measured case had a halogen, a precursor or a large ligand, or was on Mo or a silicide.", "A random 162 steps were searched again on PET-MAD alone, about three times as hard and from another seed. In rev-vdW-DF2 its top was over 0.1 eV lower (about 14% of a typical barrier) in 24, and that much higher in 11. Only 10 of the lower ones were converged saddles that lead to the products, and those were at most 0.5 eV lower.", "As a test of the program alone, VASP made r²SCAN+rVV10 single points on the same structures for 1099 steps of smaller fragments without spin. Its barriers differed from our DFT code's by a mean 0.004 eV (0.6% of their mean size), and by at most 0.03."], "outcome": "On the lowest proposed path DFT couldn't converge this step's saddle, so the barrier is only an estimate, which may be too high or too low. The top is no stationary point: DFT relaxed it with its reacting coordinates held where PET-MAD's path was highest, and with springs on any other bond within the adsorbate that was about to part. ", "reaction_energy_eV": {"rev-vdW-DF2": -0.03, "r²SCAN+rVV10": -0.03, "optB88-vdW": -0.05, "RPBE": 0.02, "range": "0.07 eV, of values near zero (0.02 eV without RPBE)", "signs": "too near zero to tell"}, "in_rev-vdW-DF2": {"apart": {"SiH3N(CH3)2*": "N to 1 Si; Si to 1 Si and 1 Ti; H to 1 Ti", "N(CH3)2*": "N to 1 Si and 1 Ti", "SiH3*": "Si to 1 Si and 1 Ti; H to 1 Ti"}, "at_the_top": {"bonds_to_the_slab_Å": {"N5–Si(s)": [1.85], "Si10–Si(s)": [2.39], "Si10–Ti(s)": [2.87], "H12–Ti(s)": [1.91]}, "own_bonds_Å": {"C1–N5": 1.47, "N5–C6": 1.47, "N5–Si10": 2.36, "Si10–H11": 1.5, "Si10–H12": 1.64, "Si10–H13": 1.5}, "bader_charge_e": -0.72, "bader_charges_e": {"C1": 0.3, "N5": -1.37, "C6": 0.31, "Si10": 1.87}, "work_function_eV": {"clean": 4.68, "with_it": 4.16}, "d_band_centre_of_the_bonded_atoms_when_clean_eV": 1.13, "largest_move_of_a_slab_atom_Å": 0.16, "wavenumbers_cm-1": "55i 72 95 114 188 203 240 259 278 286 347 428 490 539 718 843 862 886 1022 1069 1122 1125 1187 1207 1384 1408 1416 1433 1434 1450 1460 2100 2127 2897 2904 2961 2964 2981 3006", "structure_Å": "C1 0.00 0.00 2.65; H2 0.98 -0.48 2.84; H3 -0.61 -0.70 2.06; H4 -0.50 0.18 3.62; N5 0.15 1.27 1.93; C6 0.91 2.25 2.72; H7 1.93 1.89 2.94; H8 0.98 3.20 2.17; H9 0.39 2.43 3.68; Si10 -2.00 2.08 1.43; H11 -2.52 1.07 2.39; H12 -3.49 2.64 1.03; H13 -1.51 3.34 2.07; Si(s) 0.65 1.11 0.15; Ti(s) -3.58 2.78 -0.87; Si(s) -1.62 1.18 -0.76"}}, "run_times": ["a search for a fragment's poses with the learned potential PET-MAD (85 atoms): 1,448 s on 16 vCPUs (AMD EPYC).", "a search for a step's saddles with the learned potential PET-MAD (85 atoms): 876 s on 16 vCPUs (AMD EPYC).", "rev-vdW-DF2 search for a saddle and its ends in our DFT code, with the learned potential PET-MAD choosing the steps (85 atoms): 637 s on 16 vCPUs (AMD EPYC).", "rev-vdW-DF2 relaxation of a slab in our DFT code (72 atoms): 25 s on 16 vCPUs (AMD EPYC).", "rev-vdW-DF2 single point on a slab in our DFT code, with a search for lower electronic states, 3 runs (72 to 85 atoms): 14 to 323 s each on 16 vCPUs (AMD EPYC).", "r²SCAN+rVV10 single point on a slab in our DFT code, with a search for lower electronic states, 2 runs (72 to 85 atoms): 85 to 197 s each on 16 vCPUs (AMD EPYC).", "optB88-vdW single point on a slab in our DFT code, with a search for lower electronic states, 2 runs (72 to 85 atoms): 27 to 52 s each on 16 vCPUs (AMD EPYC).", "RPBE single point on a slab in our DFT code, with a search for lower electronic states, 2 runs (72 to 85 atoms): 19 to 38 s each on 16 vCPUs (AMD EPYC).", "searches for saddles and their ends with a learned potential, and not DFT (85 atoms): 38 s on one shared H100.", "rev-vdW-DF2 force constants of an adsorbate by finite differences in our DFT code, 3 runs (85 atoms): 326 to 514 s each on 16 vCPUs (AMD EPYC)."]}